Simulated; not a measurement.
{"material": "HfO2 with La on 12.5% of the cation sites and Ta on 12.5% of the cation sites, stress-free", "series": ["Fluorite oxides with 4 La on cation sites and 4 Ta on cation sites, in a cell of 32 formula units, stress-free: the host changes", "HfO2 with 4 X on cation sites and 4 Ta on cation sites, in a cell of 32 formula units, stress-free: the element X changes", "HfO2 with n La on cation sites and n Ta on cation sites, in a cell of 32 formula units, stress-free: the number n changes"], "method": "Plane-wave PAW DFT in our DFT code, with static nuclei, in a neutral periodic cell of 32 formula units, Hf24La4Ta4O64. Structures were searched with the learned potential PET-MAD, which also proposed the steps, and relaxed on r²SCAN+rVV10's forces at the k-point (¼, ¼, ¼). Values in r²SCAN, PBEsol and LDA are each relaxed again in that functional, on its own lattice, and HSE06's are single points on the r²SCAN+rVV10 structures. Energies, gaps and charges are taken on four k-points that include Γ, after a search for lower electronic states, which also tries spin in the main method, and in the others if the gap is narrow. A gap is between the last filled and the first empty level there, a defect's included. The smooth cutoff is centred at 570 eV, or 510 eV in HSE06. The cell's edges are free and its angles held. The polar phase's long axis is a, its polar and spacer layers alternate along b, and its polar axis is c. Space groups are those of the pure oxides. The starting state was tested for a plateau by relaxing its atoms further, towards 0.001 eV/Å, and then its cell if they moved, and any fall of over 0.5 meV per formula unit was kept. The reversed states and any minimum on a route weren't tested so. The cations are in one fixed quasi-random arrangement. Coordinations are Hoppe's effective ones, with their weighted bond lengths. The dopants' and vacancies' sites aren't searched again in the reversed state, so it can differ in energy. Uniform reversal is a climbing elastic band on which the rows of anions along c are held in step, as is the ions' net shift along a and b. The atoms are otherwise free. A barrier is its top over the starting state. That top wasn't tested for a second unstable direction, so a lower way may lie beside it. The polarisation is half the charge that a reversal moves along c, by Berry phases. Those phases, and the images' and the reversed state's energies, are at (¼, ¼, ¼). The steepest slope is the field along c at which the band's own path would run downhill throughout. Nothing is relaxed in a field, so it only estimates the intrinsic coercive field. Real films switch by nuclei and moving walls, at lower fields. The free path holds no atoms, and its barrier depends on the cell's size. It was searched with PET-MAD, on which its way between the saddles rests. The other methods have only the saddle that is highest in the main one.", "known_errors": ["The checks against measurements give mean differences, for r²SCAN+rVV10 unless another method is named. Our marks were set beforehand. A value's is in brackets, and changes between compositions or stresses have to be within 50% of their size, with 80% going the right way.", "The polarisation by the tetragonal route, against spontaneous ones inferred from Y-doped HfO2 films: 12% off on 3 values (mark 20%). This met our marks.", "That polarisation, against √3 times the remanent one of (111) HfO2 films with Ce, Y or Zr: 2.1 times as large on 5 values (mark 20%); the changes are 46% off; 2 of 2 go the right way. This missed our marks. A remanent value counts only the part of a film that is polar and switches.", "The steepest slope of a uniform reversal's energy against its polarisation, on the route where it's least, against the coercive fields along c of (111) HfO2 films with Ce, Y or Zr: 7.7 times as large on 5 values (mark 50%). This missed our marks. Films switch by nuclei and moving walls.", "Barriers have no measured values. Other dopants weren't checked, nor the effects of vacancies or strain.", "VASP's r²SCAN+rVV10 differs by 4% on 22 barriers (of 74 meV per formula unit on average).", "In undoped crystals, on 24 barriers (of 106 meV per formula unit on average), the differences from the RPA are 5% for r²SCAN+rVV10, 7% for r²SCAN, 5% for PBEsol, 9% for LDA and 12% for HSE06.", "The free path is searched twice, the second time harder, and the lower sound one is kept. ", "Our DFT code warns that the Berry phases' mesh is coarse, but 2×2×4 k-points changed 15 polarisations by 0.3% at most.", "Another quasi-random arrangement of the dopants changed 48 uniform barriers by 11% on average, and 37 meV per formula unit at most."], "doubts": ["Some of these results are doubtful; see the notes after them."], "starting_state": {"r²SCAN+rVV10": {"a_b_c_A": [5.343, 5.086, 5.147], "volume_per_cation_site_A3": 34.97, "by_element": {"La": {"coordination": 7.1, "bond_A": 2.396, "bader_charge_e": 2.15}, "Hf": {"coordination": 6.4, "bond_A": 2.128, "bader_charge_e": 2.73}, "Ta": {"coordination": 5.6, "bond_A": 1.981, "bader_charge_e": 3.01}, "O": {"coordination": 3.0, "bond_A": 2.115, "bader_charge_e": -1.35}}, "mean_anion_shifts_from_fluorite_A": {"tetragonal_along_a": 0.375, "polar_along_c": 0.18, "antipolar_along_c": 0.226}}, "gap_eV": {"r²SCAN+rVV10": 4.15, "HSE06": 5.3}}, "uniform_reversal": {"by the tetragonal structure": {"motion": "The threefold oxygens go back through their fluorite sites, and the same layers end polar.", "barrier_meV_per_formula_unit": {"r²SCAN+rVV10": 34.0, "PBEsol": 32.6, "LDA": 36.6, "HSE06": 33.3}, "polarisation_uC_per_cm2": {"r²SCAN+rVV10": 41.0, "PBEsol": 41.0, "LDA": 53.3}, "steepest_slope_as_a_field_there_and_back_MV_per_cm": {"r²SCAN+rVV10": [16.0, 11.5], "LDA": [9.7, 10.7]}, "reversed_state's_energy_meV_per_formula_unit": {"r²SCAN+rVV10": -9.8, "PBEsol": -9.4, "LDA": -6.3}, "no_field": "In PBEsol the band takes another way, or is too irregular for one.", "r²SCAN+rVV10": {"tetragonal_minimum": "none, so the band may pass by other structures", "anions'_mean_travel_against_the_cations_A": 0.457, "effective_charge_of_an_anion_over_that_travel_e": -1.96, "images": {"charge_switched_uC_per_cm2": [0.0, 5.1, 12.9, 22.6, 29.5, 29.1, 29.4, 37.6, 52.2, 61.8, 69.7, 76.1, 81.9], "energy_meV_per_formula_unit": [0.0, 3.7, 11.0, 13.9, 17.0, 25.1, 28.6, 26.7, 34.0, 27.5, 10.8, -4.2, -9.8], "largest_force_left_eV_per_A": 0.07}}, "top": {"r²SCAN+rVV10": {"a_b_c_A": [5.359, 5.112, 5.113], "volume_per_cation_site_A3": 35.02, "by_element": {"La": {"coordination": 7.2, "bond_A": 2.4, "bader_charge_e": 2.16}, "Hf": {"coordination": 6.1, "bond_A": 2.115, "bader_charge_e": 2.73}, "Ta": {"coordination": 5.2, "bond_A": 1.975, "bader_charge_e": 3.0}, "O": {"coordination": 2.9, "bond_A": 2.107, "bader_charge_e": -1.35}}, "mean_anion_shifts_from_fluorite_A": {"tetragonal_along_a": 0.346, "polar_along_c": -0.107, "antipolar_along_c": -0.119}}, "gap_eV": {"r²SCAN+rVV10": 4.18, "HSE06": 5.34}}}, "with the layers changing roles": {"motion": "The spacer layers turn polar as the polar ones turn into spacers. Halfway is the Pbcn structure, or the tetragonal one where the antipolar shift vanishes.", "barrier_meV_per_formula_unit": {"r²SCAN+rVV10": 26.2, "PBEsol": 27.7}, "HSE06_along_the_band": {"about": "The r²SCAN+rVV10 top is image 4, where the start is 0. HSE06 was run on each inner image whose r²SCAN+rVV10 energy over the start is positive and exceeds 80% of HSE06's at that top, and its highest counts as its top. Its own path wasn't relaxed.", "energy_by_image_meV_per_formula_unit": {"1": -2.7, "2": -2.2, "3": -1.8, "4": -5.7, "5": -14.3, "6": -18.4, "7": -14.0, "8": -9.8, "9": -3.0, "10": -0.3}}, "polarisation_uC_per_cm2": {"r²SCAN+rVV10": 40.4, "PBEsol": 40.6, "LDA": 53.0}, "steepest_slope_as_a_field_there_and_back_MV_per_cm": {"r²SCAN+rVV10": [5.9, 7.8], "PBEsol": [6.1, 8.0]}, "reversed_state's_energy_meV_per_formula_unit": {"r²SCAN+rVV10": -16.2, "PBEsol": -15.1, "LDA": -11.1}, "no_field": "In LDA the band takes another way, or is too irregular for one.", "antipolar_shift_near_halfway_A": {"r²SCAN+rVV10": 0.32, "PBEsol": 0.31, "LDA": 0.06}, "r²SCAN+rVV10": {"anions'_mean_travel_against_the_cations_A": 0.452, "effective_charge_of_an_anion_over_that_travel_e": -1.95, "images": {"charge_switched_uC_per_cm2": [0.0, 6.3, 14.6, 22.4, 28.4, 34.0, 38.1, 41.5, 46.8, 53.2, 62.1, 72.0, 80.7], "energy_meV_per_formula_unit": [0.0, 5.0, 14.6, 23.6, 26.2, 24.2, 23.9, 22.6, 20.2, 17.9, 8.8, -7.2, -16.2], "largest_force_left_eV_per_A": 0.06}}, "top": {"r²SCAN+rVV10": {"a_b_c_A": [5.575, 5.042, 5.196], "volume_per_cation_site_A3": 36.51, "by_element": {"La": {"coordination": 6.3, "bond_A": 2.372, "bader_charge_e": 2.16}, "Hf": {"coordination": 5.7, "bond_A": 2.091, "bader_charge_e": 2.73}, "Ta": {"coordination": 5.5, "bond_A": 1.972, "bader_charge_e": 3.02}, "O": {"coordination": 2.7, "bond_A": 2.082, "bader_charge_e": -1.35}}, "mean_anion_shifts_from_fluorite_A": {"tetragonal_along_a": 0.478, "polar_along_c": 0.024, "antipolar_along_c": 0.287}}, "gap_eV": {"r²SCAN+rVV10": 4.51, "HSE06": 5.66}}}, "across the cation planes": {"motion": "The threefold oxygens go on through a plane of cations, by the Pbcm structure. That moves charge the opposite way to the other two routes.", "barrier_meV_per_formula_unit": {"r²SCAN+rVV10": 136.5, "PBEsol": 138.3, "LDA": 126.0, "HSE06": 171.0}, "polarisation_uC_per_cm2": {"r²SCAN+rVV10": 77.2, "PBEsol": 77.5, "LDA": 68.6}, "steepest_slope_as_a_field_there_and_back_MV_per_cm": {"r²SCAN+rVV10": [13.0, 15.7], "PBEsol": [13.2, 16.6], "LDA": [17.8, 17.7]}, "reversed_state's_energy_meV_per_formula_unit": {"r²SCAN+rVV10": 2.1, "PBEsol": 0.7, "LDA": 4.4}, "r²SCAN+rVV10": {"anions'_mean_travel_against_the_cations_A": 0.834, "effective_charge_of_an_anion_over_that_travel_e": -2.02, "images": {"charge_switched_uC_per_cm2": [0.0, 9.1, 18.7, 29.5, 41.9, 55.8, 69.1, 81.8, 102.1, 120.3, 133.8, 145.6, 154.4], "energy_meV_per_formula_unit": [0.0, 8.1, 26.9, 55.0, 87.1, 115.1, 130.5, 136.2, 116.8, 85.1, 46.8, 11.1, 2.1], "largest_force_left_eV_per_A": 0.04}}, "top": {"r²SCAN+rVV10": {"a_b_c_A": [5.285, 5.024, 5.112], "volume_per_cation_site_A3": 33.93, "by_element": {"La": {"coordination": 7.0, "bond_A": 2.399, "bader_charge_e": 2.13}, "Hf": {"coordination": 6.2, "bond_A": 2.12, "bader_charge_e": 2.71}, "Ta": {"coordination": 5.8, "bond_A": 2.007, "bader_charge_e": 3.0}, "O": {"coordination": 2.9, "bond_A": 2.106, "bader_charge_e": -1.34}}, "mean_anion_shifts_from_fluorite_A": {"tetragonal_along_a": 0.361, "polar_along_c": 0.619, "antipolar_along_c": 0.618}}, "gap_eV": {"r²SCAN+rVV10": 3.78, "HSE06": 4.88}}}}, "easiest_uniform_route": {"r²SCAN+rVV10": "with the layers changing roles", "PBEsol": "with the layers changing roles"}, "lowest_free_path_found": {"search": "PET-MAD relaxed 14 paths, towards 3 reversed states. The one that was kept, by its r²SCAN+rVV10 top, began as the route with the layers changing roles, taken as a moving front. It has 2 high summits in PET-MAD, of which r²SCAN+rVV10 refined 1.", "barrier_meV_per_formula_unit": {"r²SCAN+rVV10": 4.2, "PBEsol": 4.2, "LDA": 11.7}, "PET-MAD": {"deepest_well_on_the_way_under_both_polar_states_meV_per_formula_unit": 2}, "r²SCAN+rVV10": {"barrier_eV_per_cell": 0.13, "barrier_over_the_lowest_uniform_one": 0.16, "rows_of_oxygen_at_the_top": {"under a fifth of the way": 13, "on their way": 3, "over four fifths of the way": 0}}, "top": {"r²SCAN+rVV10": {"a_b_c_A": [5.408, 5.082, 5.15], "volume_per_cation_site_A3": 35.39, "by_element": {"La": {"coordination": 7.1, "bond_A": 2.398, "bader_charge_e": 2.16}, "Hf": {"coordination": 6.2, "bond_A": 2.117, "bader_charge_e": 2.73}, "Ta": {"coordination": 5.4, "bond_A": 1.97, "bader_charge_e": 3.01}, "O": {"coordination": 2.9, "bond_A": 2.106, "bader_charge_e": -1.35}}, "mean_anion_shifts_from_fluorite_A": {"tetragonal_along_a": 0.385, "polar_along_c": 0.12, "antipolar_along_c": 0.205}}, "gap_eV": {"r²SCAN+rVV10": 4.33, "HSE06": 5.48}}}, "changes": {"from": "HfO2, stress-free", "the barrier to uniform reversal by the tetragonal structure, in meV per formula unit": {"r²SCAN+rVV10": -51.6, "PBEsol": -47.2, "LDA": -42.3, "HSE06": -46.9, "methods_agree_on_the_sign": "yes among these, but the polar phase isn't kept in r²SCAN"}, "the barrier to uniform reversal with the layers changing roles, in meV per formula unit": {"methods_agree_on_the_sign": "yes among these, but the polar phase isn't kept in r²SCAN, and there is no value in LDA"}, "the barrier to uniform reversal across the cation planes, in meV per formula unit": {"r²SCAN+rVV10": -31.2, "PBEsol": -32.2, "LDA": -40.2, "HSE06": -29.1, "methods_agree_on_the_sign": "yes among these, but the polar phase isn't kept in r²SCAN"}, "the barrier on the lowest free path found, in meV per formula unit": {"r²SCAN+rVV10": -56.7, "PBEsol": -55.8, "LDA": -48.0, "methods_agree_on_the_sign": "yes among these, but the polar phase isn't kept in r²SCAN", "note": "The two paths lead to different reversed states, by different routes, which the methods can rank differently."}, "the polarisation that reverses by the tetragonal structure, in μC/cm²": {"r²SCAN+rVV10": -12.9, "PBEsol": -13.4, "LDA": -3.6, "methods_agree_on_the_sign": "yes among these, but the polar phase isn't kept in r²SCAN"}, "the polarisation that reverses across the cation planes, in μC/cm²": {"r²SCAN+rVV10": 9.0, "PBEsol": 9.8, "LDA": 1.2, "methods_agree_on_the_sign": "yes among these, but the polar phase isn't kept in r²SCAN"}}, "r²SCAN+rVV10_structure_at_the_top_with_the_layers_changing_roles": {"cell_A": [[11.151, 0.0, 0.0], [0.0, 10.084, 0.0], [0.0, 0.0, 10.392]], "fractional_positions": {"La": "0.0051 0.9977 0.0133; 0.4918 0.2398 0.2601; 0.5001 0.5058 0.5194; 0.7644 0.7464 0.9940", "Hf": "0.0200 0.9967 0.5073; 0.9831 0.2505 0.2651; 0.9727 0.2522 0.7632; 0.0347 0.4986 0.0081; 0.0302 0.4881 0.5097; 0.9861 0.7453 0.2520; 0.9745 0.7391 0.7373; 0.2279 0.0026 0.2627; 0.2148 0.0069 0.7637; 0.2705 0.2482 0.0142; 0.2805 0.2380 0.5158; 0.2279 0.5165 0.7630; 0.2715 0.7631 0.0325; 0.2720 0.7591 0.5167; 0.5337 0.0174 0.0033; 0.5232 0.9956 0.5177; 0.4653 0.2534 0.7725; 0.5247 0.5138 0.0056; 0.4938 0.7579 0.2570; 0.7331 0.9946 0.2587; 0.7564 0.9970 0.7568; 0.7683 0.2665 0.0165; 0.7695 0.2271 0.4985; 0.7785 0.7375 0.4914", "Ta": "0.2225 0.4964 0.2682; 0.4606 0.7648 0.7733; 0.7146 0.4980 0.2592; 0.7264 0.4916 0.7459", "O": "0.1632 0.1342 0.1278; 0.0852 0.1126 0.3602; 0.1624 0.1129 0.6046; 0.0900 0.1357 0.8529; 0.0779 0.3947 0.1756; 0.1715 0.3773 0.4148; 0.0757 0.3914 0.6751; 0.1817 0.3980 0.9219; 0.1849 0.6060 0.1175; 0.0810 0.6034 0.3519; 0.1646 0.6187 0.6042; 0.0802 0.6202 0.8533; 0.1129 0.8589 0.1639; 0.1721 0.8840 0.4156; 0.0823 0.8811 0.6570; 0.1789 0.8835 0.9113; 0.4027 0.1201 0.0957; 0.3430 0.0959 0.3836; 0.4273 0.1353 0.6152; 0.3282 0.1363 0.8564; 0.3160 0.3720 0.1748; 0.4040 0.3450 0.4248; 0.3242 0.3657 0.6754; 0.4236 0.3654 0.9362; 0.4269 0.6449 0.1091; 0.3238 0.6175 0.3656; 0.3912 0.6441 0.6478; 0.3283 0.6451 0.8756; 0.3449 0.8675 0.1829; 0.4326 0.8384 0.4304; 0.3294 0.8779 0.6699; 0.4230 0.8707 0.9227; 0.6676 0.1230 0.1155; 0.6144 0.1066 0.3838; 0.6739 0.0996 0.6135; 0.5881 0.1551 0.8741; 0.5982 0.3901 0.1429; 0.6754 0.3732 0.4000; 0.5804 0.3882 0.6980; 0.6884 0.4260 0.9200; 0.6573 0.6175 0.1244; 0.5890 0.6131 0.3499; 0.6845 0.6077 0.6054; 0.5758 0.6395 0.8499; 0.5924 0.8898 0.1547; 0.6697 0.8662 0.3984; 0.5668 0.8674 0.6679; 0.6625 0.9153 0.8964; 0.9033 0.1648 0.1156; 0.8479 0.1164 0.3608; 0.9132 0.1252 0.6141; 0.8329 0.1443 0.8638; 0.8298 0.3889 0.1703; 0.9229 0.3496 0.4253; 0.8196 0.3604 0.6625; 0.9265 0.3659 0.9206; 0.9406 0.6427 0.0927; 0.8304 0.6224 0.3315; 0.9244 0.6298 0.5796; 0.8371 0.6154 0.8190; 0.8558 0.8816 0.1652; 0.9278 0.8508 0.4097; 0.8278 0.8572 0.6368; 0.9024 0.8748 0.8593"}}, "notes_on_the_results": {"doubts": ["The cell that is listed as the polar phase is strongly distorted, and lies 32% of the way to the tetragonal phase. The other energies count from it.", "In r²SCAN, the polar phase relaxed to a structure nearer to the Pbcn phase. It ended 0.21 Å rms from the pure Pbcn phase, with 1 atom over 0.7 Å from its sites, and 14% of the way to the polar phase.", "On the route with the layers changing roles none of HSE06's inner points lies above the start, so it's given no barrier.", "In LDA the band with the layers changing roles settled on another way than in r²SCAN+rVV10, so its top (36.8 meV per formula unit) isn't counted as this route's barrier.", "The structure found as the free path's top lies no higher than an end of its path in HSE06 (-4.9 meV per formula unit), so it's no top there, and isn't given as a barrier.", "The free path's top lies at -0.17 eV a cell in PET-MAD and 0.13 in r²SCAN+rVV10, where an atom has moved 0.23 Å from the path. So the search is a poor guide here, and it wasn't tested that this saddle still joins the two states."]}, "run_times": ["tighter r²SCAN+rVV10 relaxations of the phases in our DFT code, 14 runs (96 atoms): 77 to 471 s each on 8 vCPUs (AMD EPYC, Intel Xeon).", "one route's r²SCAN+rVV10 relaxations and elastic bands in our DFT code, with starts and steps from PET-MAD, 3 runs (96 atoms): 1,200 to 2,093 s each on 8 vCPUs (AMD EPYC).", "a search for paths with PET-MAD, and its r²SCAN+rVV10 saddles in our DFT code, 2 runs (96 atoms): 1,292 to 1,504 s each on 16 vCPUs (Intel Xeon).", "r²SCAN+rVV10 single points in our DFT code, with a search for lower electronic states and Bader charges (96 atoms): 1,843 s on 16 vCPUs (AMD EPYC).", "the phases, bands and saddle relaxed again in r²SCAN, in our DFT code, with steps from PET-MAD (96 atoms): 882 s on 8 vCPUs (AMD EPYC).", "tighter r²SCAN relaxations of the phases in our DFT code (96 atoms): 379 s on 8 vCPUs (Intel Xeon).", "r²SCAN single points in our DFT code, with a search for lower electronic states (96 atoms): 175 s on 16 vCPUs (AMD EPYC).", "the phases, bands and saddle relaxed again in PBEsol, in our DFT code, with steps from PET-MAD (96 atoms): 2,544 s on 8 vCPUs (AMD EPYC).", "tighter PBEsol relaxations of the phases in our DFT code (96 atoms): 241 s on 8 vCPUs (AMD EPYC).", "PBEsol single points in our DFT code, with a search for lower electronic states (96 atoms): 197 s on 16 vCPUs (AMD EPYC).", "the phases, bands and saddle relaxed again in LDA, in our DFT code, with steps from PET-MAD (96 atoms): 4,332 s on 8 vCPUs (AMD EPYC).", "tighter LDA relaxations of the phases in our DFT code (96 atoms): 152 s on 8 vCPUs (AMD EPYC).", "LDA single points in our DFT code, with a search for lower electronic states (96 atoms): 150 s on 16 vCPUs (AMD EPYC).", "HSE06 single points in our DFT code, with a search for lower electronic states (96 atoms): 81 s on one H200.", "r²SCAN+rVV10 single points in our DFT code, with a search for lower electronic states and Berry phases (96 atoms): 1,637 s on 16 vCPUs (AMD EPYC).", "PBEsol single points in our DFT code, with a search for lower electronic states and Berry phases (96 atoms): 496 s on 16 vCPUs (AMD EPYC).", "LDA single points in our DFT code, with a search for lower electronic states and Berry phases (96 atoms): 334 s on 16 vCPUs (AMD EPYC).", "r²SCAN+rVV10 single points in our DFT code, with a search for lower electronic states (96 atoms): 213 s on 16 vCPUs (AMD EPYC).", "HSE06 single points in our DFT code, with a search for lower electronic states (96 atoms): 113 s on one H100."]}